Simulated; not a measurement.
{"formula": "CuNb2Te4", "space_group": "Pm", "property": "Bader charges", "method": {"name": "r²SCAN, with Bader's analysis of the density", "program": "our DFT code", "known_error": "In our tests on over 100 crystals, our DFT code's and VASP's mean charges of an element differed by 0.01 e in the median, and by about 0.3 e at most, in perchlorates, where our DFT code's match a calculation with all the electrons."}, "notes": ["A Bader charge is not an oxidation state: in a salt it's usually smaller, and in an alloy it also counts how the atoms share the space.", "Our own script averages the atoms' charges, and gives any maximum of the density on a bond between two like atoms of a non-metal or metalloid to those atoms.", "Electrons between the atoms, as in an electride, count as an atom's unless the density has a maximum there.", "The values leave out spin–orbit coupling."], "values": {"mean_charges_e": {"Cu": 0.21, "Nb": 1.09, "Te": -0.6}, "mean_basin_volumes_Å3": {"Cu": 16.5, "Nb": 15.9, "Te": 31.6}}, "structure": {"cell": {"a": 6.758, "b": 3.698, "c": 7.337, "beta": 107.8}, "sites": [["Cu", "1a", 0, 0, 0], ["Nb", "1a", 0.2182, 0, 0.4219], ["Nb", "1b", 0.5843, 0.5, 0.4101], ["Te", "1a", 0.402, 0, 0.1285], ["Te", "1a", 0.8988, 0, 0.6325], ["Te", "1b", 0.4102, 0.5, 0.7008], ["Te", "1b", 0.9022, 0.5, 0.2061]], "relaxed_in": "r²SCAN", "starting_structure": "a calculated one from the Materials Project"}, "ground_state": {"method": "r²SCAN", "program": "our DFT code", "energy_above_hull_meV_per_atom": 33, "magnetic_order": "none"}, "run_times": {"this_property": ["Our DFT code, r²SCAN single point with Bader charges (7 atoms, 490 k-points): 55 s on 4 vCPUs (AMD EPYC)."]}}